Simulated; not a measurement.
{"formula": "SrMg2Ag", "space_group": "Cmcm", "property": "pair of antisites", "of": {"defect": "Ag and Mg on each other's sites", "charge": 0}, "method": {"name": "r²SCAN supercell, relaxed in a fixed cell", "program": "dft", "known_error": "It wasn't checked against measurement; in our tests larger cells changed it by up to 0.52 eV, and may change it by more where the two atoms aren't neighbours or leave their sites."}, "notes": ["Two nearby atoms of unlike elements, from among Ag, Mg and Sr, were exchanged in a supercell of 48 atoms that repeats every 11.3 Å, and all atoms were relaxed in the fixed cell."], "values": {"energy_to_exchange_two_nearby_atoms_eV": 0.88}, "structure": {"cell": {"a": 4.519, "b": 11.272, "c": 8.503}, "sites": [["Sr", "4c", 0, 0.0536, 0.25], ["Mg", "8f", 0, 0.3395, 0.0579], ["Ag", "4c", 0, 0.7707, 0.25]], "relaxed_in": "r²SCAN", "starting_structure": "a calculated one from the Materials Cloud three-dimensional crystals database, as copied in the data set Massive Atomic Diversity"}, "ground_state": {"method": "r²SCAN", "program": "dft", "energy_above_hull_meV_per_atom": 0, "magnetic_order": "none"}, "notes_on_the_results": {"notes": ["The cheapest pair that stays exchanged is Ag–Mg (2.89 Å), whose exchange takes 0.88 eV.", "The mean distance to the atoms that were nearest to each site goes from 2.94 to 3.01 Å with Mg on Ag's site (1 Sr, 1 Ag and 5 Mg, which end at 2.77 to 3.27 Å) and from 3.01 to 2.96 Å with Ag on Mg's site (3 Mg and 2 Ag, which end at 2.77 to 3.18 Å).", "A learned potential (PET-OMat) gave DFT its first guesses, and found no other low minimum by pushing the atoms around this pair, leaving aside any in which it goes back. Also relaxed: Mg–Sr (3.66 Å), 0.54 eV higher; Mg–Sr (3.69 Å), 0.55 eV higher; Mg–Sr (3.61 Å), 0.80 eV higher; Ag–Sr (4.69 Å), 3.11 eV higher. Part of that comparison is only on the relaxation's coarser k-points. Ag–Sr (3.33 Å) and Ag–Sr (3.19 Å) don't count, since on relaxing one of the two atoms goes back to its own site."]}, "run_times": {"this_property": ["The learned potential PET-OMat, relaxations of a supercell with an antisite pair, 2 runs (48 atoms): 35 s (6 defect positions) and 36 s (1 defect position) on 16 vCPUs (AMD EPYC).", "r²SCAN relaxation in a fixed cell, 9 runs (48 atoms, 16 k-points): from 35 s (4 steps) to 1.9 min (16 steps) on 16 vCPUs, summing to 8.7 min.", "r²SCAN single point, 17 runs: from 11 s (8 atoms, 750 k-points) to 3.2 min (48 atoms, 5×5×5 k-mesh) on 16 vCPUs, summing to 32 min.", "r²SCAN single point (8 atoms, 96 k-points): 7 s on 4 vCPUs (AMD EPYC).", "Together these used 11 vCPU-hours.", "Its runs, timed or not, include those on the perfect crystal."]}}